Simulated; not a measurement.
{"formula": "Co3MnO8", "space_group": "R-3m", "property": "Bader charges", "method": {"name": "r²SCAN+U+rVV10 (U = 2.3 eV on Co and 1.7 eV on Mn), with Bader's analysis of the density", "program": "our DFT code", "known_error": "In our tests on over 100 crystals, our DFT code's and VASP's mean charges of an element differed by 0.01 e in the median, and by about 0.3 e at most, in perchlorates, where our DFT code's match a calculation with all the electrons."}, "notes": ["A Bader charge is not an oxidation state: in a salt it's usually smaller, and in an alloy it also counts how the atoms share the space.", "Our own script averages the atoms' charges, and gives any maximum of the density on a bond between two like atoms of a non-metal or metalloid to those atoms.", "The remaining notes are on the crystal's structure and ground state.", "In our tests on oxides, the gap in r²SCAN with a U missed measured ones by 0.5 eV on average, and was about as often too wide as too narrow.", "r²SCAN+U+rVV10 can choose the wrong magnetic order, or give one to a crystal that really has none."], "structure": {"cell": {"a": 5.641, "c": 13.144}, "sites": [["Co", "9d", 0.5, 0, 0.5], ["Mn", "3b", 0, 0, 0.5], ["O", "6c", 0, 0, 0.2374], ["O", "18h", 0.1648, 0.8352, 0.0955]], "relaxed_in": "r²SCAN+U+rVV10 (U = 2.3 eV on Co and 1.7 eV on Mn)", "starting_structure": "a calculated one from the Alexandria database"}, "values": {"mean_charges_e": {"Co": 1.69, "Mn": 2.0, "O": -0.88}, "mean_basin_volumes_Å3": {"Co": 6.7, "Mn": 6.7, "O": 11.7}}, "ground_state": {"method": "r²SCAN+U+rVV10", "program": "our DFT code", "energy_above_hull_meV_per_atom": 175, "magnetic_order": "antiferromagnetic"}, "notes_on_the_results": {"notes": ["The remaining notes are on the crystal's structure and ground state.", "Another structure of this formula, one from the Materials Project in space group P6_3mc, lies 17 meV per atom below the crystal."]}, "run_times": {"this_property": ["Our DFT code, r²SCAN+U+rVV10 single point with Bader charges (24 atoms, 216 k-points, spin-polarised): 2.6 min on 16 vCPUs (Intel Xeon)."]}}